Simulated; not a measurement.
{"formula": "Nb3SiC", "space_group": "Cmcm", "property": "plasma frequency and Fermi velocity", "method": {"name": "r²SCAN", "program": "The DFT code and BoltzTraP2 26.3.1", "known_error": "In our tests on 28 metals, its plasma frequencies missed the measured ones by 13% in the median and were mostly too high, most of all in the magnets Fe and FeSn, at 1.7 and 2.6 times the measured."}, "notes": ["BoltzTraP2 interpolated the bands from 630 irreducible k-points. The sums over the Fermi surface are at 300 K, without spin–orbit coupling. The plasma frequency is Drude's, unscreened. All electrons are taken to have one mean free path λ, which isn't calculated. Correlations that make electrons heavier are left out."], "values": {"plasma_frequency_eV": 3.62, "rms_fermi_velocity_1e5_m_per_s": 4.04, "resistivity_times_mean_free_path_1e-16_ohm_m2": 17.1, "lowest_plasma_frequency_eV": 2.8, "highest_plasma_frequency_eV": 4.64, "resistivity_times_mean_free_path_along_best_axis_1e-16_ohm_m2": 12.0, "resistivity_times_mean_free_path_along_worst_axis_1e-16_ohm_m2": 22.6}, "structure": {"cell": {"a": 3.336, "b": 10.416, "c": 8.289}, "sites": [["Nb", "4c", 0, 0.0565, 0.25], ["Nb", "8f", 0, 0.364, 0.0545], ["Si", "4c", 0, 0.7454, 0.25], ["C", "4a", 0, 0, 0]], "relaxed_in": "r²SCAN", "starting_structure": "a calculated one, made by putting other elements into a structure from the Materials Project or the Crystallography Open Database and relaxing it with the learned potential PET-OMat"}, "ground_state": {"method": "r²SCAN", "program": "dft", "energy_above_hull_meV_per_atom": 0, "magnetic_order": "none"}, "notes_on_the_results": {"notes": ["The plasma frequency is 4.64 eV along c, 3.14 along b and 2.80 along a, with a root mean square of 3.62.", "The resistivity times λ is 12.0 × 10⁻¹⁶ Ω m² along c, 20.9 along b and 22.6 along a, with a harmonic mean of 17.1."]}, "run_times": {"this_property": ["r²SCAN single point with band energies, 5 runs (10 atoms, 288 k-points): from 7 s (bands at 114 k-points) to 15 s (bands at 320 k-points) on 16 vCPUs (AMD EPYC), summing to 52 s.", "BoltzTraP2, band interpolation and Boltzmann transport, 3 runs (10 atoms, 7 bands): from 5 s (114 irreducible k-points) to 5 s (630 irreducible k-points) on 4 vCPUs (AMD EPYC), summing to 15 s.", "Together these used 15 vCPU-minutes."]}}